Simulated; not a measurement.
{"reaction": "[Mg(CF3)2]2 → 2 Mg(CF3)2", "what": "Splitting the dimer of bis(trifluoromethyl)magnesium, in the gas", "ligands": {"CF3": "trifluoromethyl"}, "about": "Each species is calculated as one uncharged molecule in vacuum, in its lowest form found, whatever its form in a real solid, liquid or vapour. Molecules are chosen to fill series, and some have never been made.", "series": ["Splitting the dimer of MgZ2, in the gas"], "method": {"program": "The DFT code, in Gaussian basis sets, with all electrons and scalar relativity (X2C).", "structures": "Shapes, conformers and spins were searched with the learned potential OrbMol-v2. The lowest few of each spin were then relaxed in PBE0-D3(BJ), which also gave the harmonic vibrations. That used x2c-TZVPPall on C and H, and the energies' basis on other atoms.", "energies": "Single points on those structures, each with a search for lower electronic states, in x2c-TZVPPall (quadruple zeta from K on) with added diffuse functions, and with no counterpoise correction. Open shells are unrestricted, and so is a singlet where that lowers it. Each species has the spin that is lowest in ωB97M-V, which is the main method. ωB97M(2) is a double hybrid.", "CCSD(T)": "On restricted Hartree–Fock orbitals, in x2c-TZVPPall, plus MP2's change on going to x2c-QZVPPall with added diffuse functions. Hf to Hg instead have cc-pwCVTZ-PP and cc-pwCVQZ-PP, with core potentials. The valence is correlated, with any shells just under it, and the rest is frozen. It isn't extrapolated to a complete basis.", "thermal_terms": "An ideal gas at 1 bar, of rigid rotors with PBE0-D3(BJ)'s unscaled harmonic vibrations. The entropy of modes under about 100 cm⁻¹ is damped by Grimme's formula. Only one conformer counts, so entropies and free energies of floppy molecules are rough. All the methods share these terms, and the spin–orbit shift.", "charges_and_bond_orders": "Intrinsic charges and spin populations come from the DFT code's own form of intrinsic atomic orbitals, and bond orders are Wiberg–Mayer indices in similar orbitals.", "spin_orbit_coupling": "Only degenerate radicals' first-order lowering is counted, from their PBE0 orbitals, or for a free atom from the DFT code's built-in PBE atom."}, "check_against_measurements": "This reaction counts as unchecked, as the check had too few cases like it. On 20 measured enthalpies of splitting dimers (halides of Li, Na, K, Al, Ga, In, Sn and Fe, and Al2Me6), ωB97M-V is off by a mean of 5 kJ/mol (3.1%), and passes the marks that were set beforehand.", "check_of_the_search": "Of 139 random reactions that were searched again, with 2.5 times the effort and other random starts, 0 of 263 species and 2 of 32 saddles came out over 4 kJ/mol lower. The largest fall in a barrier was 41 kJ/mol (13%). The reaction enthalpies moved by a mean of 0.1 kJ/mol (0.04%). That leaves out 1 whose repeat hadn't ended.", "doubts": ["Some of these results are doubtful; see the notes after them."], "products_less_reactants": {"enthalpy_at_298_K_kJ_per_mol": {"ωB97M-V": 192.4, "PBE0-D3(BJ)": 173.0, "r²SCAN-D4": 204.1, "ωB97M(2)": 191.7, "CCSD(T)": 206.6}, "agreement": "The 5 values agree on its sign. They span 34 kJ/mol, or 17% of ωB97M-V's.", "its_parts_kJ_per_mol": {"ωB97M-V electronic energy": 195.0, "spin–orbit shift": 0.0, "PBE0-D3(BJ) zero-point energy": -2.6, "heating to 298 K": 0.0}, "PBE0-D3(BJ)_entropy_at_298_K_J_per_mol_K": 188, "ωB97M-V_Gibbs_energy_at_1_bar_kJ_per_mol": {"298 K": 136, "500 K": 98, "700 K": 62}, "D3(BJ)_dispersion's_part_of_PBE0's_value_kJ_per_mol": 14.1}, "ceilings_on_the_rate": {"method": "A rough ceiling, as no path was searched: the equilibrium constant, times the rate at which the two products would rejoin if every collision of hard spheres 5 Å across did so, and at most kT/h. A barrier to rejoining, a change of spin or the need to line up makes the real rate lower, perhaps by powers of ten. It's the forward rate alone, in the high-pressure limit, so a small molecule at a reactor's pressure can be far slower, and a surface far faster. The rates aren't checked against measurements, and an error of 10 kJ/mol changes one 8-fold at 300 °C. The methods share their entropies, whose error can be tenfold too, and isn't in the spread.", "200 °C": {"log10_of_the_rate_per_s": {"ωB97M-V": -2.1, "PBE0-D3(BJ)": 0.0, "r²SCAN-D4": -3.4, "ωB97M(2)": -2.0, "CCSD(T)": -3.7}, "spread_across_methods_in_powers_of_ten": 3.7, "in_ωB97M-V": {"set_by": "the products' parting", "ΔH_kJ_per_mol": 189, "log10_of_the_prefactor_of_exp(−ΔH/RT)_per_s": 18.8}}, "300 °C": {"log10_of_the_rate_per_s": {"ωB97M-V": 1.5, "PBE0-D3(BJ)": 3.3, "r²SCAN-D4": 0.5, "ωB97M(2)": 1.6, "CCSD(T)": 0.2}, "spread_across_methods_in_powers_of_ten": 3.1, "in_ωB97M-V": {"set_by": "the products' parting", "ΔH_kJ_per_mol": 187, "log10_of_the_prefactor_of_exp(−ΔH/RT)_per_s": 18.6}}, "400 °C": {"log10_of_the_rate_per_s": {"ωB97M-V": 4.1, "PBE0-D3(BJ)": 5.6, "r²SCAN-D4": 3.1, "ωB97M(2)": 4.1, "CCSD(T)": 2.9}, "spread_across_methods_in_powers_of_ten": 2.6, "in_ωB97M-V": {"set_by": "the products' parting", "ΔH_kJ_per_mol": 185, "log10_of_the_prefactor_of_exp(−ΔH/RT)_per_s": 18.4}}}, "species": [{"species": "[Mg(CF3)2]2", "name": "bis(trifluoromethyl)magnesium dimer", "formula": "C4F12Mg2", "spin": "singlet", "starts_relaxed": {"by the learned potential": 56, "by DFT, until clearly higher": 7}, "in_PBE0-D3(BJ)": {"bonds_to_the_centre": [{"ligand": "CF3", "count": 2, "binds": "bridging", "distances_Å": {"Mg–C": [2.224, 2.666]}, "sum_of_those_bonds'_orders": 0.26, "ligand's_intrinsic_charge_e": -0.78}, {"ligand": "CF3", "count": 2, "distances_Å": {"Mg–C": 2.133}, "bond_order": 0.42, "relaxed_force_constant_N_per_m": 154, "ligand's_intrinsic_charge_e": -0.72}], "angles_degrees": {"C–Mg–C": [80, 138, 142]}, "distance_between_the_centres_Å": 3.753, "bond_order_between_the_centres": 0.0, "centre's_charge_e": {"intrinsic": 1.49, "Bader": 1.69}, "dipole_moment_D": 0.08, "highest_filled_level_eV": -8.08, "orbital_gap_eV": 6.55, "zero_point_energy_kJ_per_mol": 136.7, "entropy_at_298_K_J_per_mol_K": 638, "strongest_harmonic_infrared_bands_[cm⁻¹,km/mol]": [[426, 330], [951, 416], [1020, 430], [1029, 430], [1267, 326]], "atoms_Å": "Mg 0.000 0.000 0.000; F -0.015 -2.243 2.056; C -0.947 -1.246 1.580; F -1.546 -0.822 2.662; F -1.892 -2.167 0.988; F 0.844 2.757 0.641; C 0.298 2.072 -0.406; F -0.860 2.736 -0.694; F 1.121 2.326 -1.461; Mg -0.481 -3.676 0.585; F -1.620 -6.344 0.059; C -0.799 -5.748 0.972; F 0.350 -6.485 0.945; F -1.362 -6.017 2.182; F 1.072 -2.855 -2.073; C 0.472 -2.430 -0.992; F 1.415 -1.510 -0.399; F -0.461 -1.435 -1.470"}}, {"species": "Mg(CF3)2", "name": "bis(trifluoromethyl)magnesium", "formula": "C2F6Mg", "spin": "singlet", "starts_relaxed": {"by the learned potential": 16, "by DFT, until clearly higher": 2}, "in_PBE0-D3(BJ)": {"bonds_to_the_centre": [{"ligand": "CF3", "count": 2, "distances_Å": {"Mg–C": 2.14}, "bond_order": 0.42, "relaxed_force_constant_N_per_m": 151, "ligand's_intrinsic_charge_e": -0.71}], "angles_degrees": {"C–Mg–C": [180]}, "centre's_charge_e": {"intrinsic": 1.41, "Bader": 1.61}, "dipole_moment_D": 0.01, "highest_filled_level_eV": -8.11, "orbital_gap_eV": 6.4, "zero_point_energy_kJ_per_mol": 67.0, "entropy_at_298_K_J_per_mol_K": 413, "strongest_harmonic_infrared_bands_[cm⁻¹,km/mol]": [[190, 65], [455, 108], [501, 3], [1040, 859], [1148, 424]], "atoms_Å": "Mg 0.000 0.000 0.000; F -0.297 -2.336 1.786; C -0.459 -2.037 0.469; F -1.743 -2.379 0.178; F 0.314 -2.934 -0.201; F 1.652 2.450 0.038; C 0.457 2.038 -0.466; F 0.526 2.287 -1.802; F -0.461 2.918 0.018"}}], "notes_on_the_results": {"doubts": ["By the learned potential, [Mg(CF3)2]2 has a rearranged form, with 2 C–F bonds broken, that is about 97 kJ/mol lower. The values are for the intact form."], "remarks": ["The dimer is bridged by 2 CF3."]}, "run_times": ["search over shapes, conformers and spins, with the learned potential OrbMol-v2, 2 runs (9 to 18 atoms): 34 to 346 s each on 4 vCPUs (AMD EPYC).", "PBE0-D3(BJ) relaxations and vibrations, in the DFT code (18 atoms): 1,093 s on 16 vCPUs (AMD EPYC).", "single points in four functionals, with PBE0's charges and bond orders, in the DFT code (18 atoms): 111 s on 16 vCPUs (AMD EPYC).", "PBE0-D3(BJ) relaxations and vibrations, in the DFT code (9 atoms): 226 s on 4 vCPUs (Intel Xeon).", "single points in four functionals, with PBE0's charges and bond orders, in the DFT code (9 atoms): 73 s on 4 vCPUs (AMD EPYC).", "CCSD(T) in a triple-zeta basis, and MP2 in a quadruple-zeta one, in the DFT code (18 atoms): 50 s on one H200.", "CCSD(T) in a triple-zeta basis, and MP2 in a quadruple-zeta one, in the DFT code (9 atoms): 111 s on 16 vCPUs (AMD EPYC)."]}